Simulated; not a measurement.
{"subject": "A step of wet etching: the Sn–O bond of Sn(OH)₃–OSn(OH)₃, attacked in water by OH⁻, with no further water molecules", "context": "The cluster is a free molecule that stands for one site of SnO₂, with no lattice to hold it. A metal starts with at most four neighbours here, fewer than it has in many solids, and so may react far more easily than its film. Its levels include its uptake of water, which is taken to be fast, so they aren't like for like with a nonmetal's. It can take up only the case's own few waters, which it shares with any second metal, so it may still have too few. The etchant is met in TMAH, KOH and ammonia baths. Clusters and etchants are crossed systematically, so this needn't be a workable etch, and one step's rate isn't a film's etch rate.", "cluster_smiles": "[OH][Sn]([OH])([OH])[O:2][Sn:1]([OH])([OH])[OH]", "etchant_smiles": "[OH-:3]", "numbered_atoms": "1 is the centre, 2 leaves it, and 3 or an atom like it attacks. Protons on N, O, S and halogens are free to move, so the names are of the starting forms.", "total_charge": -1, "method": {"search": "A learned potential (OrbMol-v2), with a correction for the solvent that we fitted to DFT, searched at random for the complexes, intermediates and saddles, with protons passing directly or by way of the other molecules. It kept only paths on which the named etchant breaks the named bond, though a water may bind the centre too, and which leave the cluster's other bonds whole. So an attack by another of the molecules, on another bond or on a capping group may be faster. It also left out structures with a further bridge to a metal, which can be much lower. Most of that search ran on a quicker network that we taught to copy the potential, which then refined the lowest. A second search tried more of the waters on each metal, and other ways of sharing them and their protons, at the minima and saddles of the likelier paths, and a third did so again at those that then seemed to decide the barrier. DFT converged those that seemed clearly lower, and ωB97M-V chose among them. B3LYP-D4 binds each of a metal's ligands about 10 kJ/mol more weakly than ωB97M-V. That, and its liking for H₃O⁺, were then allowed for in choosing those forms, the paths and the side wells. All structures are closed shells, so no path by way of radicals, or of the solid's own electrons and holes, was searched.", "structures_and_vibrations": "B3LYP-D4 in PySCF, in a C-PCM continuum of water with SMD's radii (but at least 2 Å for metals), then converged the lowest candidates, followed each saddle downhill to both its ends by relaxations in short steps, and gave the vibrations, by differences of its forces. Its basis is def2-SVP on H to F, and def2-TZVP on heavier atoms without the main groups' f functions, with diffuse functions on N, chalcogens and halogens. Every structure, vibration and energy here is from DFT or beyond. ", "energies": "Final energies are single points by PySCF, in the def2-TZVPD basis with density fitting, in SMD's continuum of water at 25 °C, with SMD18's radii for Br and I and at least 2 Å for each metal. Elements past Kr have def2's scalar-relativistic core potentials, and there is no other relativity, no spin–orbit coupling and no counterpoise correction. The second continuum is C-PCM, with 1.2 times the van der Waals radii (1.32 Å for H, and at least 2.4 Å for metals) and no surface tensions. The values in a vacuum are on the same structures. There most ions with two or more negative charges don't bind their last electrons, which only the basis holds in. CCSD(T) is a composite estimate of its basis limit in a vacuum, with ωB97M-V's solvation energy added: Hartree–Fock in quadruple zeta, MP2's correlation extrapolated from triple and quadruple zeta (both by PySCF), and Psi4's DLPNO-CCSD(T) less its local MP2 in triple zeta, with its normal cut-offs, but for a tight one on pairs and looser ones on triples. The bases are jun-cc-pV(n+d)Z for H, B to F and Al to Cl, cc-pwCVnZ for the d block, and aug-cc-pwCVnZ less its highest diffuse shell for the heavier p block, with core potentials from Cu on. The d block's outer cores and the heavier p block's d shells are correlated, and other cores are frozen. On 14 small reactions of ours, the local approximation was 0.014 eV (0.6% of their mean size) from canonical CCSD(T) on average, and at most 0.04 eV (3%), and bound every complex a little too weakly.", "charges_and_bond_orders": "Charges, Wiberg's bond orders (both in intrinsic atomic orbitals) and frontier levels are ωB97M-V's in SMD. Atoms are numbered by their lines in that point's own structure, and angles are in degrees.", "free_energies": "A free energy adds to each method's energy the zero-point and thermal terms of a rigid rotor and harmonic oscillator, with Grimme's free-rotor entropy for soft modes, at 1 mol/L. Each state is the lowest arrangement that was found for it, with no symmetry number or entropy of conformers, so values are for one bond. Changes of conformer and of hydrogen bonds, the moves of protons away from an intermediate's centre or within the reactants' and products' complexes, and a metal's uptake of water are all taken to be fast.", "barriers_and_rates": "The barrier is the largest rise in free energy along the path, from the separate reactants, their complex, or any intermediate that is reached before that rise's top. B3LYP-D4, with estimated thermal terms, judges which minima off the path are so reached. But where such a minimum seemed deep enough to raise the barrier, and its way in lay within about 30 kJ/mol of that top, ωB97M-V at 25 °C settles it for all methods. Every method's barrier is along the path that is lowest by ωB97M-V, which needn't be its own lowest. Rates are Eyring's, with no tunnelling or recrossing. The continuum is that of pure water at 25 °C at every temperature, which is a rough stand-in for a hot or concentrated bath, and its own entropy is counted in the energy. Bringing molecules together costs a gas's entropy here, so a barrier from the separate reactants probably grows too fast with temperature, by roughly 15 kJ/mol in 100 K, and these rates give no reliable activation energy."}, "known_errors": "These calculations missed their check against measurements, in every method. On 31 measured rates of molecules in water, ωB97M-V's barriers are 13 kJ/mol (17%) off on average, which is over a hundredfold in rate. It orders 49 of 53 clearly different pairs of molecules' rates rightly, but its differences are about as far off as the measured ones are large. Against 19 etch rates of Si, Ge and their compounds, each taken as one site's barrier, it's 27 kJ/mol (30%) off, and orders only 16 of 21 clear pairs rightly, so it doesn't predict selectivities. Its 22 activation energies are 30 kJ/mol (51%) too low on average. No molecule tested an oxidation, fluoride's attack on Si, or any bond of Si or Ge but Si–O, and nothing tested HfO₂, ZrO₂, a low-k film or any III–V compound but AlN. For metals, ωB97M-V's barriers are 15 kJ/mol (29%) too low on average for eight exchanges on dissolved Al and Ga. Against nine etch rates of metals' oxides they are 44 (54%) too low, and order only 8 of 14 clear pairs rightly. The continuum alone hydrates a small ion too weakly, so with few waters the separate reactants lie too high, by tens of kJ/mol where there are none, and the levels above them are too low. The barrier can still be much higher, with so little water to carry a proton or hydrate the group that leaves. Water's own path also runs in such a bath, so a barrier above water's doesn't mean that this etchant slows the step. In our own tests, three new searches in place of the one, with an earlier and less thorough way of following them up, moved 102 barriers by 4 kJ/mol (6%) on average, 13 of them by over 10, and by at most 26. Converging and vibrating the structures again in a triple-zeta basis on every atom moved 21 smaller cases' barriers by 1.2 kJ/mol (1.4%) on average, and by at most 4. The forces leave out the grid's response. Adding it, on a finer grid, moved 34 structures' free energies by 0.3 kJ/mol on average (0.4% of a typical barrier), and by at most 3.", "separate_reactants": {"about": "The zero of every level is the cluster alone at 1 mol/L, and the etchant together with its waters at 1 mol/L, each in the continuum. Its metal has taken up no more water there, so the other levels include any that it then binds.", "cluster": {"centre": "Sn6", "centre's_charge": 2.04, "centre's_neighbours": [{"atoms": "Sn6–O5", "group": "O(Sn), which leaves", "length_ang": 1.967, "bond_order": 0.71, "charge": -1.03, "hydrogen_bonds_accepted": 0}, {"atoms": "Sn6–O7", "group": "OH", "length_ang": 1.975, "bond_order": 0.72, "charge": -0.91, "hydrogen_bonds_accepted": 0, "angle_from_the_leaving_atom": 105}, {"atoms": "Sn6–O8", "group": "OH", "length_ang": 1.995, "bond_order": 0.66, "charge": -0.9, "hydrogen_bonds_accepted": 1, "angle_from_the_leaving_atom": 103}, {"atoms": "Sn6–O9", "group": "OH", "length_ang": 1.979, "bond_order": 0.71, "charge": -0.91, "hydrogen_bonds_accepted": 0, "angle_from_the_leaving_atom": 114}], "highest_filled_eV": -11.376, "lowest_empty_eV": -0.592}, "etchant_with_its_waters": {"molecules": "OH⁻", "highest_filled_eV": -9.125}}, "mechanism": "hydrolysis, in which the metal's uptake of water isn't counted as a step of its own", "lowest_path_found": [{"point": "the reactants' complex", "molecules": "Sn₂H₇O₈⁻", "free_energy_at_25_C_kJ_per_mol": {"ωB97M-V": -122.7, "PBE0-D3(BJ)": -118.9, "r²SCAN-D4": -132.5, "LC-ωPBE-D3(BJ)": -118.6, "ωB97M-V in C-PCM": -164.6}, "energy_without_thermal_terms_by_ωB97M-V_kJ_per_mol": -167.1, "centre": "Sn6", "centre's_charge": 1.96, "centre's_neighbours": [{"atoms": "Sn6–O5", "group": "O(Sn), which leaves", "length_ang": 2.07, "bond_order": 0.52, "charge": -1.06, "hydrogen_bonds_accepted": 0}, {"atoms": "Sn6–O7", "group": "OH", "length_ang": 2.038, "bond_order": 0.57, "charge": -0.92, "hydrogen_bonds_accepted": 1, "angle_from_the_leaving_atom": 90}, {"atoms": "Sn6–O8", "group": "OH", "length_ang": 2.019, "bond_order": 0.62, "charge": -0.96, "hydrogen_bonds_accepted": 0, "angle_from_the_leaving_atom": 92}, {"atoms": "Sn6–O9", "group": "OH", "length_ang": 2.05, "bond_order": 0.57, "charge": -0.98, "hydrogen_bonds_accepted": 0, "angle_from_the_leaving_atom": 177}, {"atoms": "Sn6–O10", "group": "OH", "length_ang": 2.021, "bond_order": 0.62, "charge": -0.96, "hydrogen_bonds_accepted": 0, "angle_from_the_leaving_atom": 88}]}, {"point": "saddle 1", "what": "Between the two ends of its descents, Sn6–O5 breaks.", "unstable_mode_per_cm": "81i", "that_mode_mostly_changes": ["O5–Sn6"], "free_energy_at_25_C_kJ_per_mol": {"ωB97M-V": -23.8, "PBE0-D3(BJ)": -27.7, "r²SCAN-D4": -36.5, "LC-ωPBE-D3(BJ)": -17.5, "ωB97M-V in C-PCM": -52.6}, "energy_without_thermal_terms_by_ωB97M-V_kJ_per_mol": -75.3, "centre": "Sn6", "centre's_charge": 1.99, "centre's_neighbours": [{"atoms": "Sn6–O5", "group": "OH(Sn), which leaves", "length_ang": 3.217, "bond_order": 0.04, "charge": -0.91, "hydrogen_bonds_accepted": 1}, {"atoms": "Sn6–O7", "group": "OH", "length_ang": 1.976, "bond_order": 0.71, "charge": -0.95, "hydrogen_bonds_accepted": 0, "angle_from_the_leaving_atom": 80}, {"atoms": "Sn6–O8", "group": "OH", "length_ang": 1.99, "bond_order": 0.68, "charge": -0.94, "hydrogen_bonds_accepted": 0, "angle_from_the_leaving_atom": 60}, {"atoms": "Sn6–O9", "group": "OH", "length_ang": 1.98, "bond_order": 0.7, "charge": -0.95, "hydrogen_bonds_accepted": 0, "angle_from_the_leaving_atom": 86}, {"atoms": "Sn6–O10", "group": "OH", "length_ang": 1.984, "bond_order": 0.7, "charge": -0.93, "hydrogen_bonds_accepted": 0, "angle_from_the_leaving_atom": 164}]}, {"point": "the products' complex", "molecules": "SnH₄O₄ + SnH₃O₄⁻", "free_energy_at_25_C_kJ_per_mol": {"ωB97M-V": -36.5, "PBE0-D3(BJ)": -43.5, "r²SCAN-D4": -50.7, "LC-ωPBE-D3(BJ)": -32.7, "ωB97M-V in C-PCM": -67.3}, "energy_without_thermal_terms_by_ωB97M-V_kJ_per_mol": -83.7, "centre": "Sn6", "centre's_charge": 1.92, "centre's_neighbours": [{"atoms": "Sn6–O5", "group": "OH(Sn), which leaves", "length_ang": 3.851, "bond_order": 0, "charge": -0.97, "hydrogen_bonds_accepted": 0}, {"atoms": "Sn6–O7", "group": "OH", "length_ang": 2.019, "bond_order": 0.6, "charge": -0.91, "hydrogen_bonds_accepted": 1}, {"atoms": "Sn6–O8", "group": "O", "length_ang": 1.911, "bond_order": 1.03, "charge": -1.12, "hydrogen_bonds_accepted": 1}, {"atoms": "Sn6–O9", "group": "OH", "length_ang": 2.025, "bond_order": 0.59, "charge": -0.91, "hydrogen_bonds_accepted": 1}, {"atoms": "Sn6–O10", "group": "OH", "length_ang": 2.0, "bond_order": 0.67, "charge": -0.93, "hydrogen_bonds_accepted": 0}]}], "barrier": {"at_25_C_kJ_per_mol": {"ωB97M-V": 98.9, "PBE0-D3(BJ)": 91.2, "r²SCAN-D4": 96.1, "LC-ωPBE-D3(BJ)": 101.1, "ωB97M-V in C-PCM": 112.0}, "range_over_the_methods_kJ_per_mol": 20.8, "that_range_as_percent_of_ωB97M-V's_barrier": 21, "by_ωB97M-V_it_runs": "from the reactants' complex to saddle 1", "its_parts_by_ωB97M-V_kJ_per_mol": {"energy_in_a_vacuum": 114.5, "the_continuum": -22.8, "zero_point_energy": 3.0, "thermal_enthalpy": -4.1, "minus_T_times_entropy": 8.2}, "the_same_rise_by_the_structures'_B3LYP-D4_kJ_per_mol": 80.2}, "rates": [{"celsius": 25, "barrier_by_ωB97M-V_kJ_per_mol": 98.9, "log10_of_the_rate_per_second_with_1_mol_per_L_of_etchant": {"ωB97M-V": -4.5, "PBE0-D3(BJ)": -3.2, "r²SCAN-D4": -4.0, "LC-ωPBE-D3(BJ)": -4.9, "ωB97M-V in C-PCM": -6.8}}, {"celsius": 80, "barrier_by_ωB97M-V_kJ_per_mol": 100.2, "log10_of_the_rate_per_second_with_1_mol_per_L_of_etchant": {"ωB97M-V": -1.9, "PBE0-D3(BJ)": -0.8, "r²SCAN-D4": -1.5, "LC-ωPBE-D3(BJ)": -2.3, "ωB97M-V in C-PCM": -3.9}}], "net_reaction": {"about": "That bond's reaction with the neutral reagent, between separate molecules in the continuum with no explicit water, each at 1 mol/L but for water, which is pure. Against eight measured equilibria, ωB97M-V's net reactions are 28 kJ/mol (109%) too favourable for the four in which HF replaces a borate's OH, and 6 (47%) off on average for the rest.", "smiles": "O + [OH][Sn]([OH])([OH])[O][Sn]([OH])([OH])[OH] >> [OH][Sn]([OH])([OH])[OH] + [OH][Sn]([OH])([OH])[OH]", "free_energy_at_25_C_kJ_per_mol": {"ωB97M-V": -12.3, "PBE0-D3(BJ)": -11.3, "r²SCAN-D4": -11.2, "LC-ωPBE-D3(BJ)": -11.4, "CCSD(T)": -8.0, "ωB97M-V in C-PCM": -9.2}, "energy_without_thermal_terms_by_ωB97M-V_kJ_per_mol": 21.3}, "starts_in_the_search": 11912, "series": ["M(OH)₃–OM(OH)₃, in which what changes is the element M", "Sn(OH)₃ bound to a metal through O, in which what changes is the group that leaves", "Sn(OH)₃–OSn(OH)₃ with each etchant"], "structures_ang": {"the separate cluster": ["O -0.421 2.334 -2.634", "Sn 0.180 0.632 -1.827", "O -1.184 -0.805 -1.900", "O 1.748 0.266 -2.974", "O 0.705 0.895 0.064", "Sn 0.072 -0.106 1.635", "O -0.636 1.274 2.857", "O -1.339 -1.302 0.886", "O 1.493 -1.067 2.622", "H -1.204 2.687 -2.177", "H -1.347 -1.128 -0.982", "H 2.152 -0.593 -2.761", "H -0.697 0.946 3.771", "H -1.331 -2.187 1.290", "H 1.810 -1.846 2.132"], "the reactants' complex": ["O -0.917 -0.139 -2.407", "Sn -0.889 -1.555 -1.009", "O -2.740 -2.112 -0.537", "O -0.303 -3.300 -1.758", "O 0.198 -0.961 0.499", "Sn 0.687 0.985 1.009", "O 0.745 1.479 -0.967", "O -1.066 1.231 1.981", "O 1.151 2.884 1.625", "O 2.364 0.274 1.883", "H -0.345 0.586 -2.044", "H -3.250 -1.377 -0.157", "H 0.611 -3.263 -2.085", "H 0.841 2.439 -1.075", "H -1.595 0.422 1.893", "H 2.077 3.089 1.425", "H 2.429 -0.682 1.724"], "saddle 1": ["O -0.144 -2.101 -1.015", "Sn 0.926 -0.683 -1.992", "O 2.310 -0.282 -0.582", "O 1.429 -1.044 -3.791", "O -0.123 0.980 -1.530", "Sn -0.782 0.628 1.599", "O -1.754 -0.923 0.857", "O -1.127 2.374 0.708", "O 1.155 0.283 1.831", "O -1.586 0.792 3.406", "H -0.582 -2.713 -1.630", "H 2.995 -0.969 -0.531", "H -1.405 1.659 3.807", "H -1.206 -1.379 0.164", "H -0.771 2.265 -0.198", "H 1.594 0.069 0.965", "H -0.929 1.042 -2.069"], "the products' complex": ["O 2.164 -0.746 -0.484", "Sn 1.643 -0.311 1.386", "O 0.083 -1.431 1.909", "O 3.158 -0.689 2.597", "O 1.257 1.611 1.599", "Sn -1.474 0.817 -0.998", "O -2.024 -0.719 0.192", "O -0.787 2.247 0.068", "O 0.030 0.042 -2.110", "O -3.062 1.017 -2.197", "H 1.427 -0.497 -1.099", "H -0.684 -1.229 1.315", "H 3.423 -1.624 2.565", "H -2.357 -1.478 -0.316", "H 0.466 1.861 1.004", "H -0.276 -0.685 -2.679", "H -2.989 1.812 -2.752"]}, "run_times": ["search by a learned potential (OrbMol-v2) plus a model of solvation, 4 runs (15 to 17 atoms): 139 to 863 s each on 16 vCPUs (AMD EPYC).", "convergence of saddles, with the descents to their ends, by B3LYP-D4 in C-PCM water, in PySCF, 2 runs (17 atoms): 454 to 654 s each on 8 vCPUs (Intel Xeon).", "relaxation of the lowest candidates by B3LYP-D4 in C-PCM water, in PySCF, 3 runs (15 to 17 atoms): 288 to 411 s each on 8 vCPUs (AMD EPYC).", "vibrations by B3LYP-D4 in C-PCM water, in PySCF, 4 runs (15 to 17 atoms): 254 to 377 s each on 16 vCPUs (AMD EPYC).", "def2-TZVPD single points in PySCF, in four functionals in SMD water, and in ωB97M-V also in C-PCM and a vacuum, 7 runs (2 to 17 atoms): 11 to 582 s each on 4 vCPUs (AMD EPYC).", "search by a learned potential (OrbMol-v2) plus a model of solvation, 3 runs (2 to 9 atoms): 10 to 143 s each on 4 vCPUs (AMD EPYC).", "relaxation of the lowest candidates by B3LYP-D4 in C-PCM water, in PySCF, 3 runs (2 to 9 atoms): 13 to 108 s each on 4 vCPUs (AMD EPYC).", "vibrations by B3LYP-D4 in C-PCM water, in PySCF, 3 runs (2 to 9 atoms): 4 to 149 s each on 4 vCPUs (AMD EPYC, Intel Xeon)."]}